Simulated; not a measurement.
{"formula": "Ca3Zn3In8", "space_group": "Immm", "property": "electric field gradients and quadrupole couplings", "method": {"name": "r²SCAN", "program": "dft", "known_error": "In our tests on 74 crystals, 83 quadrupole couplings of various elements lay typically 10% from the measured ones, and within 25% four times in five, though small ones can be far off."}, "notes": ["The gradients are for atoms at rest. Vzz is the tensor's principal value of largest size. A coupling is the size of eQVzz/h, for the isotope's tabulated quadrupole moment Q (Stone, IAEA, INDC(NDS)-0833, 2021). A site's number counts its element's sites in the structure's order.", "Spin–orbit coupling is left out, which can move the gradients at and beside In. In our tests it moved some heavy elements' by next to nothing, and Bi's in Bi₂Se₃ by over half."], "caution": "Some of these results are doubtful; see the notes after them.", "values": {"sites": {"Ca1": {"Vzz_1e21_V_per_m2": 0.79, "asymmetry": 0.13, "isotope": "43Ca", "quadrupole_coupling_size_MHz": 0.783, "highest_NQR_line_MHz": 0.167}, "Ca2": {"Vzz_1e21_V_per_m2": 0.35, "asymmetry": 0.51, "isotope": "43Ca", "quadrupole_coupling_size_MHz": 0.342, "highest_NQR_line_MHz": 0.071}, "Zn1": {"Vzz_1e21_V_per_m2": -1.21, "asymmetry": 0.87, "isotope": "67Zn", "quadrupole_coupling_size_MHz": 3.58, "highest_NQR_line_MHz": 0.965}, "Zn2": {"Vzz_1e21_V_per_m2": -0.32, "asymmetry": 0.39, "isotope": "67Zn", "quadrupole_coupling_size_MHz": 0.941, "highest_NQR_line_MHz": 0.275}, "In1": {"Vzz_1e21_V_per_m2": 6.73, "asymmetry": 0.9, "Vzz_axis": "at 39° to its shortest bond (to Zn)", "isotope": "115In", "quadrupole_coupling_size_MHz": 126, "highest_NQR_line_MHz": 19.5}, "In2": {"Vzz_1e21_V_per_m2": -6.13, "asymmetry": 0.43, "Vzz_axis": "along a", "isotope": "115In", "quadrupole_coupling_size_MHz": 115, "highest_NQR_line_MHz": 18.8}}}, "structure": {"cell": {"a": 4.769, "b": 10.504, "c": 13.324}, "sites": [["Ca", "2a", 0, 0, 0], ["Ca", "4i", 0, 0, 0.2867], ["Zn", "2d", 0.5, 0, 0.5], ["Zn", "4h", 0, 0.1368, 0.5], ["In", "8l", 0, 0.2981, 0.1394], ["In", "8l", 0, 0.3596, 0.3646]], "relaxed_in": "r²SCAN", "starting_structure": "a calculated one from the Alexandria database"}, "ground_state": {"method": "r²SCAN", "program": "dft", "energy_above_hull_meV_per_atom": 64, "magnetic_order": "none"}, "notes_on_the_results": {"notes": ["By Löwdin's projections, In1's p orbital along the axis of Vzz holds 0.74 electrons, and the two across it 0.82 each on average; In2's p orbital along the axis of Vzz holds 0.81 electrons, and the two across it 0.76 each on average. These counts move charge from anions to cations, so they compare only between sites with like neighbours, and to about 0.03 electron. In our tests an imbalance of under 0.2 electron followed the gradient poorly.", "At Ca1, Ca2, Zn1 and Zn2, a coarser mesh of k-points may change the gradient by up to a quarter, or by 0.04 × 10²¹ V/m² where it is small.", "Where the asymmetry is near 1, Vzz's sign and axis say little."]}, "run_times": {"this_property": ["r²SCAN single point with electric field gradients, 2 runs (14 atoms): 8 s (288 k-points) and 22 s (640 k-points) on 16 vCPUs.", "r²SCAN single point (14 atoms, 288 k-points): 29 s on 16 vCPUs (Intel Xeon).", "Together these used 16 vCPU-minutes."]}}